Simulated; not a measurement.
{"formula": "Bi3Cu2Sb3O14", "space_group": "C2/m", "property": "orbital make-up of the electronic states", "method": {"name": "r²SCAN+U (U = 3 eV on Cu), with Löwdin's projections of the states", "program": "our DFT code", "known_error": "In our tests on eleven compounds of Cr to Ni, VASP's U, which acts on other orbitals than our DFT code's, gave the d states 1 to 9 points more of the valence edge, in one made the lowest empty state another band's, and moved the d states' centre up by up to 0.4 eV and the anion's p down by up to 0.6 in the five where those were compared, while another choice of orbitals often changes a share by 10 to 60% of itself."}, "notes": ["Our DFT code projects the states on free atoms' orbitals, made orthogonal by Löwdin's method, and our own script averages over energy, so counts and shares are approximate.", "A shell's centre is the mean energy of the middle 80% of its filled states, over all its element's atoms, and its marks are the means around their 10% and 90% points. Its count includes its share of the bonds, so a formally empty shell has one too.", "What a shell has below the lowest energy that is counted, as in the 2s bands of N, O and F, is left out, so its count can be short.", "Energies are from the valence-band top, and states are counted down to −12 eV, or −17 for Bi 6s and Sb 5s. A shell may have gaps between its marks, so its centre is a mean and needn't be a level. Weight in a distant band can pull a mark far out, and the centre too.", "The U lowers the filled states of the shell that it acts on and raises the empty ones, so these figures depend on its size.", "The shares of the highest filled and the lowest empty state are means over any states that are degenerate with them. Those within 0.3 eV can differ, since a flatter band nearby can outweigh that state.", "The rest of the states lies in shells that aren't named, such as most elements' outer s, or in no orbital, as between the atoms. Most metals' empty p shells aren't projected on, so their neighbours' counts and shares take in part of that weight.", "These states are calculated without spin–orbit coupling, which would split Bi 6p and Sb 5p.", "The remaining notes are on the crystal's structure and ground state.", "In our tests on ten oxides and oxychlorides of divalent Cu, the gap in r²SCAN with a U missed measured ones by 0.4 eV on average, and was from 1.0 too narrow to 0.4 too wide.", "r²SCAN+U can choose the wrong magnetic order, or give one to a crystal that really has none.", "Where Cu is beyond divalent, the gap and the moments can be false: r²SCAN with a U gave both to LaCuO₃, whose films are paramagnetic metals (Wang et al., arXiv:2504.07369, 2025).", "With a U, an order of the d orbitals can distort a crystal far more than it really does."], "caution": "The crystal's structure or ground state is in some doubt; see the notes after the results.", "values": {"filled_shells": {"Bi 6s": {"electrons_per_atom": 1.9, "centre_eV": -8.38, "lower_mark_eV": -10.1, "upper_mark_eV": -0.6}, "Bi 6p": {"electrons_per_atom": 1.2, "centre_eV": -3.93, "lower_mark_eV": -5.7, "upper_mark_eV": -2.3}, "Cu 3d": {"electrons_per_atom": 9.2, "centre_eV": -3.73, "lower_mark_eV": -5.5, "upper_mark_eV": -1.7}, "Sb 5s": {"electrons_per_atom": 0.7, "centre_eV": -8.68, "lower_mark_eV": -10.1, "upper_mark_eV": -5.4}, "Sb 5p": {"electrons_per_atom": 1.1, "centre_eV": -5.34, "lower_mark_eV": -7.4, "upper_mark_eV": -3.0}, "O 2p": {"electrons_per_atom": 5.1, "centre_eV": -3.03, "lower_mark_eV": -6.5, "upper_mark_eV": -1.0}}, "shares_within_0.3_eV_of_the_valence_band_top_percent": {"O 2p": 71, "Cu 3d": 13, "Bi 6s": 12, "the rest": 3}, "shares_within_0.3_eV_of_the_conduction_band_bottom_percent": {"Cu 3d": 64, "O 2p": 22, "Bi 6p": 2, "the rest": 11}, "shares_of_the_highest_filled_state_percent": {"O 2p": 64, "Cu 3d": 31, "Bi 6s": 1, "the rest": 3}, "shares_of_the_lowest_empty_state_percent": {"Cu 3d": 65, "O 2p": 20, "Bi 6p": 4, "the rest": 11}}, "structure": {"cell": {"a": 12.485, "b": 7.504, "c": 7.159, "beta": 123.51}, "sites": [["Bi", "2a", 0, 0, 0], ["Bi", "4f", 0.25, 0.25, 0.5], ["Cu", "2b", 0, 0.5, 0], ["Cu", "2c", 0, 0, 0.5], ["Sb", "2d", 0, 0.5, 0.5], ["Sb", "4e", 0.25, 0.25, 0], ["O", "4i", 0.1099, 0, 0.3969], ["O", "4i", 0.1815, 0, 0.9089], ["O", "4i", 0.4189, 0, 0.6704], ["O", "8j", 0.1232, 0.307, 0.6779], ["O", "8j", 0.1281, 0.2758, 0.0858]], "relaxed_in": "r²SCAN+U (U = 3 eV on Cu)", "starting_structure": "a calculated one from the Materials Project"}, "ground_state": {"method": "r²SCAN+U", "program": "our DFT code", "energy_above_hull_meV_per_atom": 45, "magnetic_order": "antiferromagnetic"}, "notes_on_the_results": {"notes": ["The remaining notes are on the crystal's structure and ground state.", "The crystal's relaxation began in space group R-3m with 22 atoms in the primitive cell, and didn't keep that symmetry.", "The electrons with a U may settle in several states, and this is the lowest that a search found in this cell."]}, "run_times": {"this_property": ["Our DFT code, r²SCAN+U single point with density of states (44 atoms, 48 k-points, 384-point k-mesh for the density of states, spin-polarised): 11 min on 16 vCPUs (Intel Xeon)."]}}